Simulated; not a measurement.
{"formula": "AgPd2AuF8", "space_group": "P-1", "property": "orbital make-up of the electronic states", "method": {"name": "r²SCAN+rVV10, with Löwdin's projections of the states", "program": "our DFT code", "known_error": "In our tests on 61 crystals, our DFT code and VASP agreed within 0.05 eV on a centre and 1 point on a share nine times in ten, but another choice of orbitals often changes a share by 10 to 60% of itself, and typically moves a centre by 0.1 eV, or by 0.3 for an early metal's d and 0.7 for a metal's p."}, "notes": ["Our DFT code projects the states on free atoms' orbitals, made orthogonal by Löwdin's method, and our own script averages over energy, so counts and shares are approximate.", "A shell's centre is the mean energy of the middle 80% of its filled states, over all its element's atoms, and its marks are the means around their 10% and 90% points. Its count includes its share of the bonds, so a formally empty shell has one too.", "What a shell has below the lowest energy that is counted, as in the 2s bands of N, O and F, is left out, so its count can be short.", "Energies are from the valence-band top, and states are counted down to −12 eV. A shell may have gaps between its marks, so its centre is a mean and needn't be a level. Weight in a distant band can pull a mark far out, and the centre too.", "The shares of the highest filled and the lowest empty state are means over any states that are degenerate with them. Those within 0.3 eV can differ, since a flatter band nearby can outweigh that state.", "The rest of the states lies in shells that aren't named, such as most elements' outer s, or in no orbital, as between the atoms. Most metals' empty p shells aren't projected on, so their neighbours' counts and shares take in part of that weight.", "These states are calculated without spin–orbit coupling, which would split Au 5d.", "The remaining notes are on the crystal's structure and ground state.", "Without a U, the gap in r²SCAN+rVV10 of a compound with moments on an open d shell can be several times too narrow.", "With spin–orbit coupling a gap in r²SCAN+rVV10 is usually too narrow, so it needn't be nearer the real one than the gap without.", "r²SCAN+rVV10 can choose the wrong magnetic order, or give one to a crystal that really has none."], "values": {"filled_shells": {"Ag 4d": {"electrons_per_atom": 9.5, "centre_eV": -2.63, "lower_mark_eV": -5.4, "upper_mark_eV": -1.4}, "Pd 4d": {"electrons_per_atom": 8.3, "centre_eV": -1.62, "lower_mark_eV": -5.9, "upper_mark_eV": -0.3}, "Au 5d": {"electrons_per_atom": 9.2, "centre_eV": -2.7, "lower_mark_eV": -6.1, "upper_mark_eV": -1.2}, "F 2p": {"electrons_per_atom": 5.6, "centre_eV": -4.74, "lower_mark_eV": -6.6, "upper_mark_eV": -2.0}}, "shares_within_0.3_eV_of_the_valence_band_top_percent": {"Pd 4d": 62, "F 2p": 23, "Au 5d": 8, "Ag 4d": 2, "the rest": 6}, "shares_within_0.3_eV_of_the_conduction_band_bottom_percent": {"Ag 4d": 40, "F 2p": 30, "Pd 4d": 24, "Au 5d": 2, "the rest": 4}, "shares_of_the_highest_filled_state_percent": {"Pd 4d": 63, "F 2p": 24, "Au 5d": 3, "Ag 4d": 2, "the rest": 7}, "shares_of_the_lowest_empty_state_percent": {"Ag 4d": 39, "F 2p": 29, "Pd 4d": 26, "Au 5d": 2, "the rest": 5}}, "structure": {"cell": {"a": 4.093, "b": 4.944, "c": 8.215, "alpha": 87.7, "beta": 86.74, "gamma": 87.42}, "sites": [["Ag", "1a", 0, 0, 0], ["Pd", "2i", 0.4899, 0.5046, 0.2475], ["Au", "1b", 0, 0, 0.5], ["F", "2i", 0.1062, 0.7548, 0.2968], ["F", "2i", 0.1252, 0.7338, 0.8032], ["F", "2i", 0.3895, 0.2615, 0.4411], ["F", "2i", 0.4124, 0.2512, 0.9407]], "relaxed_in": "r²SCAN+rVV10", "starting_structure": "a calculated one from the Alexandria database"}, "ground_state": {"method": "r²SCAN+rVV10", "program": "our DFT code", "energy_above_hull_meV_per_atom": 106, "magnetic_order": "antiferromagnetic"}, "run_times": {"this_property": ["Our DFT code, r²SCAN+rVV10 single point with density of states (24 atoms, 84 k-points, 588-point k-mesh for the density of states, spin-polarised): 3.0 min on 16 vCPUs (AMD EPYC)."]}}